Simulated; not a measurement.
{"material": "V(110) on MoO₂(010) (tugarinovite structure)", "family": "metal films on ceramics with which they would react", "design": {"metal": "V(110)", "substrate": "MoO2(010)"}, "interface": "V(110) on MoO₂(010) (tugarinovite structure)", "metal_structure": "bcc", "model": "A clean film on a clean face, at 0 K. It is strained to a common cell with at least six of its atoms to a layer, and never to a smaller one or a multiple of that, even where the two lattices match, so it usually meets the face at many different sites. The work of adhesion is the work to part them, or twice the metal's surface energy if that is less. The contact angle follows from it by the Young–Dupré equation.", "method": "r²SCAN+rVV10 with PAW at 450 eV, in the DFT code. The learned potential PET-MAD searched for the face's reconstruction and the film's placing, and DFT relaxed the lowest that it found, with the ceramic's lower half held and the film's outer layers rigid. There is no dipole correction. Each material's crystal and surface energy, and an insulator's band edges, were calculated once beforehand, and aren't among this design's timed runs.", "check_against_measurements": {"summary": "This method failed its check. On 45 pairs that would react, changes in the work of adhesion were 1.3 J/m² from those of liquid drops, mostly read at second hand, where 0.45 was allowed and predicting none gives 0.94. Under half of the large changes had the right sign. The drops' works were divided by 0.78, for temperature. A real drop lies on the products of its reaction, while this film lies on the unreacted crystal. The angle was not scored, and the height and any barrier are unchecked.", "properties": {}}, "known_limit": "There is no Hubbard U, and no spin unless the metal is a magnet, so the oxide's metal ions at the cut face may be poorly described.", "work_of_adhesion_J_per_m2": 4.56, "work_to_part_J_per_m2": 4.56, "work_to_part_before_sides_relax_J_per_m2": 6.94, "work_to_part_by_PET_MAD_J_per_m2": 3.84, "given_back_as_sides_relax_J_per_m2": {"film": 0.16, "ceramic": 2.23}, "contact_angle_degrees": 56, "metal_surface_energy_J_per_m2": 2.92, "ceramic_surface_energy_mean_of_both_faces_J_per_m2": 2.05, "first_layer_above_highest_ceramic_atom_angstrom": 1.09, "first_layer_to_nearest_ceramic_atom": {"V–O": {"least_angstrom": 1.9, "mean_angstrom": 2.0, "film_atoms": 18, "film_atoms_near_the_least": 18, "near_means_within_angstrom": 0.35}, "V–Mo": {"least_angstrom": 2.54, "mean_angstrom": 2.85, "film_atoms": 18, "film_atoms_near_the_least": 12, "near_means_within_angstrom": 0.35}}, "in_the_top_angstrom_of_a_cell_of_the_bare_face": "2 O", "area_angstrom2": 107.4, "film_principal_strains": [-0.0145, -0.0329], "angle_as_laid_between_film_shortest_in_plane_bond_and_face_shortest_repeat_degrees": 12.3, "k_mesh": [3, 3, 1], "crystals": ["MoO₂ is indexed in P21/c, with a = 5.522 Å, b = 4.864 Å, c = 5.625 Å, β = 120.2°, as DFT relaxed it. It started from the Materials Project's entry mp-559140, which PET-MAD relaxed first."], "structure_relaxed_by_PET_MAD": {"cell_angstrom": [[-8.4, 4.774, 0.0], [-5.701, -9.549, 0.0], [0.0, 0.0, 28.435]], "elements": ["O", "O", "O", "O", "O", "O", "O", "O", "Mo", "Mo", "Mo", "Mo", "Mo", "Mo", "Mo", "Mo", "O", "O", "O", "O", "O", "O", "O", "O", "O", "O", "O", "O", "O", "O", "O", "O", "Mo", "Mo", "Mo", "Mo", "Mo", "Mo", "Mo", "Mo", "O", "O", "O", "O", "O", "O", "O", "O", "O", "O", "O", "O", "O", "O", "O", "O", "Mo", "Mo", "Mo", "Mo", "Mo", "Mo", "Mo", "Mo", "O", "O", "O", "O", "O", "O", "O", "O", "O", "O", "O", "O", "O", "O", "O", "O", "Mo", "Mo", "Mo", "Mo", "Mo", "Mo", "Mo", "Mo", "O", "O", "O", "O", "O", "O", "O", "O", "V", "V", "V", "V", "V", "V", "V", "V", "V", "V", "V", "V", "V", "V", "V", "V", "V", "V", "V", "V", "V", "V", "V", "V", "V", "V", "V", "V", "V", "V", "V", "V", "V", "V", "V", "V", "V", "V", "V", "V", "V", "V", "V", "V", "V", "V", "V", "V", "V", "V", "V", "V", "V", "V", "V", "V", "V", "V", "V", "V", "V", "V", "V", "V", "V", "V", "V", "V", "V", "V", "V", "V"], "positions_angstrom": [[-9.687, 2.429, 5.5], [-12.537, -2.346, 5.5], [-6.912, -2.346, 5.5], [-9.763, -7.12, 5.5], [-6.408, -9.082, 5.949], [-3.558, -4.307, 5.949], [-6.332, 0.467, 5.949], [-9.183, -4.307, 5.949], [-4.832, 1.292, 6.766], [-7.683, -3.482, 6.766], [-10.457, 1.292, 6.766], [-13.308, -3.482, 6.766], [-0.855, -1.171, 6.934], [-3.706, -5.946, 6.934], [-6.48, -1.171, 6.934], [-9.331, -5.946, 6.934], [-4.733, -0.58, 7.657], [-7.584, -5.354, 7.657], [-10.358, -0.58, 7.657], [-7.508, 4.194, 7.657], [-8.874, -7.668, 7.828], [-6.023, -2.894, 7.828], [-8.798, 1.88, 7.828], [-11.648, -2.894, 7.828], [-3.189, -2.933, 8.226], [-6.039, -7.707, 8.226], [-8.814, -2.933, 8.226], [-5.963, 1.842, 8.226], [-2.015, -0.525, 8.269], [-4.865, -5.299, 8.269], [-7.64, -0.525, 8.269], [-10.491, -5.299, 8.269], [-3.651, -1.298, 9.26], [-6.502, -6.073, 9.26], [-9.276, -1.298, 9.26], [-6.426, 3.476, 9.26], [-7.669, -8.239, 9.29], [-4.818, -3.465, 9.29], [-7.593, 1.31, 9.29], [-10.444, -3.465, 9.29], [-3.64, 0.527, 10.223], [-6.491, -4.247, 10.223], [-9.266, 0.527, 10.223], [-12.116, -4.247, 10.223], [-8.097, -6.62, 10.324], [-5.246, -1.846, 10.324], [-8.021, 2.928, 10.324], [-10.871, -1.846, 10.324], [-2.441, -1.854, 10.674], [-5.29, -6.629, 10.648], [-8.075, -1.847, 10.65], [-5.195, 2.924, 10.639], [-6.531, -9.02, 10.74], [-3.674, -4.247, 10.734], [-6.446, 0.519, 10.736], [-9.314, -4.246, 10.725], [-4.738, 1.274, 11.635], [-7.654, -3.485, 11.673], [-10.41, 1.288, 11.71], [-13.255, -3.491, 11.664], [-0.866, -1.287, 11.795], [-3.713, -6.055, 11.751], [-6.499, -1.302, 11.746], [-9.318, -6.059, 11.73], [-4.82, -0.536, 12.692], [-7.673, -5.273, 12.663], [-10.426, -0.512, 12.684], [-7.578, 4.257, 12.682], [-8.918, -7.688, 12.761], [-6.105, -2.936, 12.768], [-8.844, 1.854, 12.83], [-11.714, -2.927, 12.759], [-3.318, -2.984, 13.158], [-6.057, -7.67, 13.169], [-8.892, -2.924, 13.17], [-5.905, 1.867, 13.076], [-1.941, -0.461, 13.186], [-4.857, -5.362, 13.193], [-7.59, -0.554, 13.22], [-10.395, -5.256, 13.217], [-3.759, -1.317, 14.164], [-6.517, -5.975, 14.137], [-9.28, -1.289, 14.182], [-6.321, 3.534, 14.099], [-7.65, -8.235, 14.163], [-4.923, -3.529, 14.238], [-7.428, 1.306, 14.142], [-10.528, -3.443, 14.231], [-3.754, 0.572, 15.109], [-6.948, -3.85, 15.175], [-9.044, 0.553, 15.174], [-12.486, -4.146, 15.123], [-8.39, -6.513, 15.132], [-2.231, -1.844, 15.377], [-7.998, 3.007, 15.198], [-11.191, -1.521, 15.205], [-15.965, 4.564, 16.385], [-13.465, 4.591, 16.394], [-10.816, 4.571, 16.458], [-16.537, 2.074, 16.365], [-14.154, 2.244, 16.389], [-11.825, 2.051, 16.566], [-9.276, 2.141, 16.476], [-15.056, 7.029, 16.486], [-17.346, -0.303, 16.352], [-14.714, -0.189, 16.591], [-12.371, -0.352, 16.406], [-10.013, -0.304, 16.615], [-18.258, -2.634, 16.327], [-15.61, -2.528, 16.524], [-13.154, -2.709, 16.349], [-18.932, 2.125, 16.648], [-14.02, -4.977, 16.4], [-19.794, -0.189, 16.517], [-16.657, 5.733, 18.625], [-14.158, 5.715, 18.587], [-11.666, 5.758, 18.584], [-17.408, 3.329, 18.659], [-14.934, 3.341, 18.576], [-12.464, 3.38, 18.599], [-9.964, 3.342, 18.638], [-7.463, 3.357, 18.611], [-18.182, 0.888, 18.677], [-15.73, 0.962, 18.616], [-13.248, 0.948, 18.664], [-10.752, 0.942, 18.658], [-19.029, -1.483, 18.617], [-16.521, -1.426, 18.602], [-14.008, -1.498, 18.664], [-11.546, -1.456, 18.664], [-14.844, -3.859, 18.61], [-12.33, -3.836, 18.611], [-15.78, 4.516, 20.831], [-13.28, 4.516, 20.831], [-10.78, 4.516, 20.831], [-16.58, 2.128, 20.831], [-14.08, 2.128, 20.831], [-11.58, 2.128, 20.831], [-9.08, 2.128, 20.831], [-14.98, 6.903, 20.831], [-17.38, -0.259, 20.831], [-14.88, -0.259, 20.831], [-12.38, -0.259, 20.831], [-9.88, -0.259, 20.831], [-18.181, -2.646, 20.831], [-15.68, -2.646, 20.831], [-13.18, -2.646, 20.831], [-19.08, 2.128, 20.831], [-13.981, -5.033, 20.831], [-19.88, -0.259, 20.831], [-16.63, 5.709, 22.935], [-14.13, 5.709, 22.935], [-11.63, 5.709, 22.935], [-17.43, 3.322, 22.935], [-14.93, 3.322, 22.935], [-12.43, 3.322, 22.935], [-9.93, 3.322, 22.935], [-7.43, 3.322, 22.935], [-18.23, 0.935, 22.935], [-15.73, 0.935, 22.935], [-13.23, 0.935, 22.935], [-10.73, 0.935, 22.935], [-19.03, -1.453, 22.935], [-16.53, -1.453, 22.935], [-14.03, -1.453, 22.935], [-11.53, -1.453, 22.935], [-14.831, -3.84, 22.935], [-12.33, -3.84, 22.935]]}, "structure_relaxed_by_DFT": {"cell_angstrom": [[-8.4, 4.774, 0.0], [-5.701, -9.549, 0.0], [0.0, 0.0, 28.435]], "elements": ["O", "O", "O", "O", "O", "O", "O", "O", "Mo", "Mo", "Mo", "Mo", "Mo", "Mo", "Mo", "Mo", "O", "O", "O", "O", "O", "O", "O", "O", "O", "O", "O", "O", "O", "O", "O", "O", "Mo", "Mo", "Mo", "Mo", "Mo", "Mo", "Mo", "Mo", "O", "O", "O", "O", "O", "O", "O", "O", "O", "O", "O", "O", "O", "O", "O", "O", "Mo", "Mo", "Mo", "Mo", "Mo", "Mo", "Mo", "Mo", "O", "O", "O", "O", "O", "O", "O", "O", "O", "O", "O", "O", "O", "O", "O", "O", "Mo", "Mo", "Mo", "Mo", "Mo", "Mo", "Mo", "Mo", "O", "O", "O", "O", "O", "O", "O", "O", "V", "V", "V", "V", "V", "V", "V", "V", "V", "V", "V", "V", "V", "V", "V", "V", "V", "V", "V", "V", "V", "V", "V", "V", "V", "V", "V", "V", "V", "V", "V", "V", "V", "V", "V", "V", "V", "V", "V", "V", "V", "V", "V", "V", "V", "V", "V", "V", "V", "V", "V", "V", "V", "V", "V", "V", "V", "V", "V", "V", "V", "V", "V", "V", "V", "V", "V", "V", "V", "V", "V", "V"], "positions_angstrom": [[-9.687, 2.429, 5.5], [-12.537, -2.346, 5.5], [-6.912, -2.346, 5.5], [-9.763, -7.12, 5.5], [-6.408, -9.082, 5.949], [-3.558, -4.307, 5.949], [-6.332, 0.467, 5.949], [-9.183, -4.307, 5.949], [-4.832, 1.292, 6.766], [-7.683, -3.482, 6.766], [-10.457, 1.292, 6.766], [-13.308, -3.482, 6.766], [-0.855, -1.171, 6.934], [-3.706, -5.946, 6.934], [-6.48, -1.171, 6.934], [-9.331, -5.946, 6.934], [-4.733, -0.58, 7.657], [-7.584, -5.354, 7.657], [-10.358, -0.58, 7.657], [-7.508, 4.194, 7.657], [-8.874, -7.668, 7.828], [-6.023, -2.894, 7.828], [-8.798, 1.88, 7.828], [-11.648, -2.894, 7.828], [-3.189, -2.933, 8.226], [-6.039, -7.707, 8.226], [-8.814, -2.933, 8.226], [-5.963, 1.842, 8.226], [-2.015, -0.525, 8.269], [-4.865, -5.299, 8.269], [-7.64, -0.525, 8.269], [-10.491, -5.299, 8.269], [-3.651, -1.298, 9.26], [-6.502, -6.073, 9.26], [-9.276, -1.298, 9.26], [-6.426, 3.476, 9.26], [-7.669, -8.239, 9.29], [-4.818, -3.465, 9.29], [-7.593, 1.31, 9.29], [-10.444, -3.465, 9.29], [-3.64, 0.527, 10.223], [-6.491, -4.247, 10.223], [-9.266, 0.527, 10.223], [-12.116, -4.247, 10.223], [-8.097, -6.62, 10.324], [-5.246, -1.846, 10.324], [-8.021, 2.928, 10.324], [-10.871, -1.846, 10.324], [-2.448, -1.852, 10.677], [-5.291, -6.624, 10.652], [-8.084, -1.845, 10.664], [-5.202, 2.923, 10.641], [-6.542, -9.016, 10.732], [-3.689, -4.249, 10.727], [-6.456, 0.528, 10.729], [-9.323, -4.238, 10.73], [-4.745, 1.28, 11.639], [-7.644, -3.479, 11.678], [-10.414, 1.284, 11.702], [-13.26, -3.489, 11.666], [-0.875, -1.286, 11.782], [-3.712, -6.059, 11.74], [-6.502, -1.298, 11.749], [-9.333, -6.057, 11.731], [-4.816, -0.535, 12.679], [-7.686, -5.26, 12.666], [-10.428, -0.501, 12.675], [-7.594, 4.271, 12.667], [-8.898, -7.712, 12.726], [-6.06, -2.947, 12.733], [-8.835, 1.834, 12.789], [-11.693, -2.956, 12.725], [-3.295, -2.976, 13.135], [-6.037, -7.665, 13.162], [-8.857, -2.932, 13.198], [-5.898, 1.886, 13.073], [-1.935, -0.469, 13.158], [-4.867, -5.376, 13.16], [-7.574, -0.554, 13.206], [-10.423, -5.287, 13.18], [-3.76, -1.318, 14.126], [-6.529, -5.984, 14.085], [-9.269, -1.29, 14.154], [-6.354, 3.531, 14.066], [-7.63, -8.225, 14.163], [-4.868, -3.54, 14.203], [-7.429, 1.336, 14.13], [-10.51, -3.44, 14.197], [-3.718, 0.53, 15.102], [-6.875, -3.839, 15.164], [-9.052, 0.543, 15.142], [-12.455, -4.165, 15.1], [-8.394, -6.523, 15.122], [-2.253, -1.802, 15.362], [-8.02, 3.02, 15.208], [-11.172, -1.542, 15.175], [-15.955, 4.601, 16.383], [-13.463, 4.666, 16.405], [-10.796, 4.582, 16.475], [-16.535, 2.088, 16.402], [-14.127, 2.304, 16.338], [-11.833, 2.062, 16.546], [-9.298, 2.148, 16.45], [-15.055, 7.043, 16.497], [-17.335, -0.294, 16.354], [-14.69, -0.232, 16.539], [-12.353, -0.344, 16.405], [-9.999, -0.295, 16.605], [-18.225, -2.608, 16.349], [-15.565, -2.558, 16.516], [-13.121, -2.725, 16.364], [-18.906, 2.123, 16.624], [-13.995, -4.949, 16.417], [-19.746, -0.204, 16.497], [-16.66, 5.761, 18.628], [-14.168, 5.749, 18.595], [-11.65, 5.77, 18.606], [-17.371, 3.331, 18.662], [-14.906, 3.374, 18.544], [-12.483, 3.386, 18.609], [-9.964, 3.362, 18.633], [-7.445, 3.375, 18.637], [-18.145, 0.898, 18.661], [-15.69, 0.97, 18.613], [-13.231, 0.954, 18.634], [-10.757, 0.945, 18.664], [-18.999, -1.472, 18.613], [-16.493, -1.425, 18.61], [-13.988, -1.493, 18.639], [-11.513, -1.461, 18.667], [-14.818, -3.837, 18.625], [-12.298, -3.83, 18.626], [-15.76, 4.53, 20.77], [-13.26, 4.53, 20.77], [-10.76, 4.53, 20.77], [-16.561, 2.142, 20.77], [-14.061, 2.142, 20.77], [-11.561, 2.142, 20.77], [-9.061, 2.142, 20.77], [-14.96, 6.917, 20.77], [-17.361, -0.245, 20.77], [-14.861, -0.245, 20.77], [-12.361, -0.245, 20.77], [-9.861, -0.245, 20.77], [-18.161, -2.632, 20.77], [-15.661, -2.632, 20.77], [-13.161, -2.632, 20.77], [-19.061, 2.142, 20.77], [-13.962, -5.019, 20.77], [-19.861, -0.245, 20.77], [-16.61, 5.723, 22.874], [-14.11, 5.723, 22.874], [-11.61, 5.723, 22.874], [-17.411, 3.336, 22.874], [-14.911, 3.336, 22.874], [-12.411, 3.336, 22.874], [-9.91, 3.336, 22.874], [-7.41, 3.336, 22.874], [-18.211, 0.949, 22.874], [-15.711, 0.949, 22.874], [-13.211, 0.949, 22.874], [-10.711, 0.949, 22.874], [-19.011, -1.439, 22.874], [-16.511, -1.439, 22.874], [-14.011, -1.439, 22.874], [-11.511, -1.439, 22.874], [-14.811, -3.826, 22.874], [-12.311, -3.826, 22.874]]}, "notes_on_the_results": {"warnings": ["The ceramic itself would cleave for less than the work of adhesion, at 4.11 J/m².", "By PET-MAD's energies of known phases, these two would react, by 0.50 eV an atom. This is their contact before any new phase has grown."]}, "run_times": ["search of a film's placings with PET-MAD (168 atoms): 330 s on 16 vCPUs (AMD EPYC).", "r²SCAN+rVV10 relaxation of a slab, 6 runs (72 to 168 atoms): 66 to 1,629 s each on 16 vCPUs (AMD EPYC, Intel Xeon)."]}